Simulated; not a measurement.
{"formula": "MnNbTe4", "space_group": "P2/m", "property": "plasma frequency and Fermi velocity", "method": {"name": "r²SCAN+rVV10", "program": "The DFT code and BoltzTraP2 26.3.1", "known_error": "In our tests on 28 metals, its plasma frequencies missed the measured ones by 13% in the median and were mostly too high, most of all in the magnets Fe and FeSn, at 1.7 and 2.6 times the measured."}, "notes": ["BoltzTraP2 interpolated the bands from 912 irreducible k-points. The sums over the Fermi surface are at 300 K, without spin–orbit coupling. The plasma frequency is Drude's, unscreened. All electrons are taken to have one mean free path λ, which isn't calculated. Correlations that make electrons heavier are left out.", "These are the figures of the magnetic order that is given, and can change much with that order.", "The remaining notes are on the crystal's structure and ground state.", "r²SCAN+rVV10 can give a metal moments that are too large, or that the real one lacks, and can choose the wrong order."], "caution": "The crystal's structure or ground state is in some doubt; see the notes after the results.", "values": {"plasma_frequency_eV": 2.49, "rms_fermi_velocity_1e5_m_per_s": 4.2, "resistivity_times_mean_free_path_1e-16_ohm_m2": 35.9, "lowest_plasma_frequency_eV": 2.08, "highest_plasma_frequency_eV": 2.71, "resistivity_times_mean_free_path_along_best_axis_1e-16_ohm_m2": 30.8, "resistivity_times_mean_free_path_along_worst_axis_1e-16_ohm_m2": 51.7, "spin_polarisation_of_current_percent": 43}, "structure": {"cell": {"a": 6.834, "b": 3.802, "c": 6.391, "beta": 90.52}, "sites": [["Mn", "1a", 0, 0, 0], ["Nb", "1e", 0.5, 0.5, 0], ["Te", "2m", 0.3337, 0, 0.2661], ["Te", "2n", 0.1604, 0.5, 0.752]], "relaxed_in": "r²SCAN+rVV10", "starting_structure": "a calculated one from the Alexandria database"}, "ground_state": {"method": "r²SCAN+rVV10", "program": "dft", "energy_above_hull_meV_per_atom": 65, "magnetic_order": "ferromagnetic", "kind_of_order_is_decided_in_this_method": false}, "notes_on_the_results": {"notes": ["The plasma frequency is 2.71 eV along b, 2.63 normal to the bc plane and 2.08 along c, with a root mean square of 2.49.", "The resistivity times λ is 30.8 × 10⁻¹⁶ Ω m² along b, 31.5 at 2° from the normal to the bc plane and 51.7 at 2° from c, with a harmonic mean of 35.9.", "The mean plasma frequency is 2.10 eV for the majority spin and 1.33 eV for the minority spin, which add in squares. In these sums the two spins have 0.30 and 0.07 states per eV and atom, with root-mean-square velocities of 3.95 and 5.17 × 10⁵ m/s. With one relaxation time, the current's spin polarisation is 43%, in favour of the majority spin.", "The remaining notes are on the crystal's structure and ground state.", "The magnetic order is undecided, since the lowest states are too close to rank with confidence."]}, "run_times": {"this_property": ["r²SCAN+rVV10 single point with band energies, 5 runs (6 atoms, 512 k-points, spin-polarised): from 14 s (bands at 320 k-points) to 69 s (bands at 912 k-points) on 16 vCPUs, summing to 3.1 min.", "BoltzTraP2, band interpolation and Boltzmann transport, 3 runs (6 atoms, 10 bands): from 6 s (130 irreducible k-points) to 8 s (350 irreducible k-points) on 4 vCPUs (AMD EPYC), summing to 21 s.", "Together these used 50 vCPU-minutes."]}}